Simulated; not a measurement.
{"formula": "ScVRu", "space_group": "Cmcm", "property": "Bader charges", "method": {"name": "r²SCAN, with Bader's analysis of the density", "program": "our DFT code", "known_error": "In our tests on over 100 crystals, our DFT code's and VASP's mean charges of an element differed by 0.01 e in the median, and by about 0.3 e at most, in perchlorates, where our DFT code's match a calculation with all the electrons."}, "notes": ["A Bader charge is not an oxidation state: in a salt it's usually smaller, and in an alloy it also counts how the atoms share the space.", "Our own script averages the atoms' charges, and gives any maximum of the density on a bond between two like atoms of a non-metal or metalloid to those atoms.", "Electrons between the atoms, as in an electride, count as an atom's unless the density has a maximum there.", "The remaining notes are on the crystal's structure and ground state.", "r²SCAN can give a metal moments that are too large, or that the real one lacks, and can choose the wrong order."], "caution": "The crystal's structure or ground state is in some doubt; see the notes after the results.", "values": {"mean_charges_e": {"Sc": 1.45, "V": 0.35, "Ru": -1.8}, "mean_basin_volumes_Å3": {"Sc": 10.3, "V": 13.9, "Ru": 23.2}}, "structure": {"cell": {"a": 3.133, "b": 13.71, "c": 4.417}, "sites": [["Sc", "4c", 0, 0.0812, 0.25], ["V", "4c", 0, 0.7628, 0.25], ["Ru", "4c", 0, 0.4056, 0.25]], "relaxed_in": "r²SCAN", "starting_structure": "a calculated one from the Alexandria database"}, "ground_state": {"method": "r²SCAN", "program": "our DFT code", "energy_above_hull_meV_per_atom": 89, "magnetic_order": "antiferromagnetic"}, "notes_on_the_results": {"notes": ["The remaining notes are on the crystal's structure and ground state.", "In its magnetic order, a distortion strains the crystal by up to 0.6% and shifts atoms by up to 0.02 Å, which is averaged out in the structure that is given."]}, "run_times": {"this_property": ["Our DFT code, r²SCAN single point with Bader charges (12 atoms, 480 k-points, spin-polarised): 38 s on 16 vCPUs (AMD EPYC)."]}}